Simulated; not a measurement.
{"formula": "ErAu", "space_group": "Cmcm", "property": "optical response and colour of a metal", "method": {"name": "r²SCAN", "program": "our DFT code", "known_error": "In our tests on 21 metals, its reflectance near 633 nm missed the measured one by 4 percentage points in the median, but by 19 to 28 in copper, TiN and AuAl₂, and in an earlier test by 38 in VN."}, "notes": ["The spectrum is that of independent particles, without local fields or spin–orbit coupling. The free electrons' damping isn't calculated, but taken as 0.1 eV. The transitions between bands are smeared by 0.1 eV, and their lifetimes, which would smooth peaks and dips, are left out.", "A reflectance is a flat surface's at normal incidence, and the colour is that of its mirror reflection in daylight. They and ε are means over polarisations. The film is free-standing and has that mean ε, and the sunlight is AM1.5G. The sphere is far smaller than the wavelength, and a value for a range is a mean over photon energy.", "r²SCAN puts the filled d bands of Au too high, so any transitions from them begin too low, in a true metal by some tenths of an eV. The 4f electrons of Er are held in the core, so every transition from or to them is missing.", "The lowest plasmon is taken as the first energy at which ε₁ rises through zero with an ε₂ under 2, or under 5 if that zero is sharp. The strongest peak of energy loss can lie far higher. Over 8 eV ε₁ often grazes zero, so the plasmon can be many eV wide, and another zero could have counted. Its energy hasn't been tested against measurement.", "The remaining notes are on the crystal's structure and ground state.", "Er is calculated as trivalent, with its 4f electrons held in the core, so their moment and levels are left out. Its PAW file is pslibrary's, regenerated with an added f projector that was set by agreement with VASP.", "The ground state's values with spin–orbit coupling are our DFT code's without it, plus the changes that VASP finds in r²SCAN, since our DFT code can't add it with our PAW files that hold 4f electrons in the core."], "caution": "The crystal's structure or ground state is in some doubt; see the notes after the results.", "structure": {"cell": {"a": 3.675, "b": 10.817, "c": 4.595}, "sites": [["Er", "4c", 0, 0.1386, 0.25], ["Au", "4c", 0, 0.4111, 0.25]], "relaxed_in": "r²SCAN", "starting_structure": "a calculated one from the Materials Project"}, "values": {"unscreened_plasma_energy_of_free_electrons_eV": 4.08, "least_unscreened_plasma_energy_over_polarisations_eV": 3.78, "polarisation_of_plasmon_and_onset": "along a", "lowest_plasmon_eV": 13.53, "interband_onset_eV": null, "reflectance_percent": {"450 nm": 58, "550 nm": 61, "633 nm": 65, "650 nm": 65}, "permittivity_at_633_nm": {"ε1": -10, "ε2": 16}, "interband_ε2": {"0.5 eV": 65, "0.75 eV": 51, "1 eV": 41, "1.25 eV": 36, "1.5 eV": 24, "2 eV": 14, "3 eV": 4.0, "5 eV": 6.6}, "plasmonic_quality_−ε1/ε2_at_633_nm": 0.67, "colour_CIELAB": {"L*": 83, "a*": 1, "b*": 5, "C*": 5}, "sunlight_absorbed_by_an_opaque_piece_percent": 35, "daylight_through_a_10_nm_film_percent": 33, "width_of_hyperbolic_range_eV": 0.0, "absorption_of_a_small_sphere_in_water_um2_per_um3": {"400 to 700 nm": 31, "700 to 1350 nm": 4.6}, "mean_interband_ε2_from_800_to_2500_nm": 42}, "ground_state": {"method": "r²SCAN", "program": "our DFT code", "energy_above_hull_meV_per_atom": 0, "magnetic_order_without_4f_moments": "none"}, "notes_on_the_results": {"notes": ["The free electrons' plasma energy is 4.08 eV (4.3 along a, 3.8 along b and 4.1 along c). The plasmon is given for light polarised along a, where the crystal conducts best. That polarisation's ε₁ first rises through zero at 4.01 eV, but with an ε₂ of 4.0 that is too damped to count as a plasmon. With such a loss a zero counts only if its width is under a fifth of its energy, and this one's width is 2.12 eV. The lowest zero that is sharp, or has little loss, is the plasmon at 13.53 eV.", "Up to 8 eV, the mean ε₂ of the transitions between bands has a local peak of 7.0 at 5.6 eV. For light polarised along a, the ε₂ of the transitions between bands is already over 1 at 0.3 eV, the lowest energy that is looked at, so no onset is given. A clear window, in which it stays under 1 just above the plasmon, is looked for only where the plasmon lies under 5 eV.", "At 633 nm, depending on the polarisation, it reflects 68% along a, 68% along b and 60% along c, a contrast of 8 points.", "Between 0.5 and 5 eV, a small sphere of it in water absorbs with its most prominent peak at 3.03 eV, where its cross-section for each volume is 66 μm² per μm³ and ε is −3.2 + 3.2i for the polarisation that absorbs most. The sphere's plasmon needs ε₁ near −3.5 and a small ε₂.", "From 6.00 eV to 7.45 eV, ε₁ is negative for one polarisation and positive for another, and that is the widest of several such stretches. But to count as hyperbolic it has to be larger in size than ε₂ in both, and no such range is 0.05 eV wide. Within that stretch it comes nearest at 7.24 eV, where ε is 0.79 + 5.0i along a, −0.21 + 7.1i along b and −1.9 + 5.1i along c.", "The remaining notes are on the crystal's structure and ground state.", "Only estimates put some other structures of this formula higher, so one may still be lower. They rest partly on a stored DFT result in VASP's r²SCAN, shifted by a fit to the scale of our DFT code's r²SCAN, and partly on a structure that a learned potential relaxed, and DFT didn't."]}, "run_times": {"this_property": ["Our DFT code, r²SCAN single point with independent-particle optics (4 atoms, 648 k-points, 37 empty bands): 10 min on 4 vCPUs (AMD EPYC)."]}}